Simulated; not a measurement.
{"material": "amorphous SiO₂/largely crystalline HfO₂ with an oxide layer of 75% Ta and 25% Sc", "family": "dipole layers between amorphous silica and largely crystalline hafnia", "design": {"dopant": "Sc", "codopant": "Ta", "share": 75}, "added_cations_1e14_per_cm2": {"Sc": 1.81, "Ta": 5.44}, "method": "Learned potentials made this structure. NEP89 quenched the two films, and PET-MAD relaxed them, and then, with every mass set to 25 u, melted the middle of the stack at 5000 K, held it at 3200 K for 4.5 ps, cooled it to 1400 K in 9 ps and then to 100 K, and relaxed it. r²SCAN at 500 eV (PAW, Γ point, dipole correction) then relaxed it for up to 12 steps, towards 0.12 eV/Å. Atoms tagged 0 stayed where the potentials put them, and those tagged 2 moved as one body. The undoped stacks' and crystalline oxides' values were calculated beforehand in the DFT code, with the same PAW files. A threshold shift is the vacuum step of a blank, which is the same stack with a layer of HfO₂, less this stack's.", "check_against_measurements": "This method missed its check: for six elements, differences between mean shifts were 0.32 V off, where 0.25 was allowed and predicting no change gives 0.44. That supports a large change's direction, and not its size. The other quantities are unchecked. Measured with Sc alone, in other stacks: −0.05 V for a whole film of its oxide, with fixed charge taken out (Adachi et al., ECS Transactions 11(4), 157, 2007).", "limits": "There is no silicon channel, gate metal or fixed charge, and the layer was put at the interface by hand. The potentials have no explicit long-range electrostatics. PET-MAD's energies favour large dipoles more than r²SCAN's do, so it probably exaggerates differences between layers. The slab's free faces can set its gap. The melt's height is fixed by an assumed volume for each oxide, which the added thickness mostly repeats.", "note": "This is one small glass. Its step scatters from glass to glass by 0.6 to 1.2 V, depending on the layer, so only the mean of many is a prediction. A state's shares are as the DFT code divides it among the atoms, and another division would give other shares.", "zero_of_the_shifts": "The blank only adds HfO₂ to HfO₂, which should shift nothing, yet its vacuum step lies 0.26 ± 0.05 V from that of the stack with no layer, for an unknown cause. So the zero of these shifts is unsure by about that much, and those from the blank were mostly more negative than the measured ones. This layer's mean shift is negative from the blank and positive from the stack with no layer, so the calculation doesn't show which way it moves a threshold.", "threshold_shift_of_all_cells_V": {"mean": -0.075, "standard_error": 0.071, "cells": 124, "mean_from_the_stack_with_no_layer": 0.193}, "r2SCAN": {"vacuum_step_hafnia_less_silica_eV": -1.281, "slab_gap_eV": 3.723, "highest_filled_state_shares": {"O": 0.94, "Si": 0.0, "Hf": 0.06, "Ta": 0.0, "Sc": 0.0}, "lowest_empty_state_shares": {"O": 0.32, "Si": 0.0, "Hf": 0.06, "Ta": 0.39, "Sc": 0.23}, "threshold_shift_V": 0.191, "largest_force_left_eV_per_angstrom": 0.086, "dopants": {"Sc": {"effective_coordination_number": 4.12, "oxygen_bond_angstrom": 2.054, "share_of_its_oxygens_on_Si": 0.11, "share_of_its_oxygens_on_Hf": 0.56}, "Ta": {"effective_coordination_number": 5.07, "oxygen_bond_angstrom": 1.941, "share_of_its_oxygens_on_Si": 0.14, "share_of_its_oxygens_on_Hf": 0.71}}, "Si_O_Si_bridges": 45, "oxygens_on_one_Si": 6, "O_O_bonds": 0}, "structure_from_the_learned_potentials": {"cell_angstrom": [10.5, 10.5, 30.0], "elements": "O O O Si O O Si Si O O O O O O Si O O Si Si O O O Si O O Si Si Si Si O O O Si Si O O O O O O O O O Si O Si O O O O O O Si Si Si O Si O Si O Si O O Si O Si Si O O O O O O O Hf Hf O O O Hf O O O Hf O Hf Hf O O O O Hf O Hf O O Hf O Hf O Hf O O Hf O Hf O O O O O O Hf O O O O Hf Hf Hf O O O O O Hf O Hf O O O Hf Hf Hf O O Hf O Hf O O O O O O O Ta O Ta Sc O O O O Sc O O O Ta Ta O O Ta O O O O O O Ta", "tags": "01010100010011000111100111110000001010000111001100110011100000001111001121211112211112222111111121111222212212222111221122211112121121122122112111111111111111111111111111", "positions_angstrom": [[1.491, 1.993, 9.012], [2.052, 4.297, 10.349], [9.067, 2.102, 5.507], [5.916, 9.566, 10.923], [9.126, 8.83, 7.664], [5.061, 6.838, 12.261], [10.117, 4.784, 8.388], [3.852, 3.66, 6.676], [1.049, 8.034, 7.731], [5.526, 8.319, 10.03], [8.272, 7.332, 5.664], [5.706, 0.946, 8.234], [7.534, 2.133, 9.929], [0.273, 10.17, 9.175], [5.2, 6.271, 7.29], [8.322, 10.027, 5.469], [3.523, 3.583, 8.236], [0.772, 0.93, 10.03], [1.788, 4.609, 11.926], [3.678, 4.13, 14.746], [8.726, 6.454, 11.637], [2.605, 4.09, 5.763], [10.39, 8.672, 8.667], [1.916, 0.478, 11.122], [0.168, 7.815, 12.879], [8.533, 2.163, 11.208], [8.015, 10.08, 12.742], [9.396, 4.971, 11.446], [1.323, 4.971, 6.138], [8.034, 4.657, 5.86], [4.728, 7.453, 6.284], [4.507, 6.543, 8.738], [7.152, 0.854, 8.985], [3.943, 8.838, 6.58], [3.074, 7.775, 10.64], [4.949, 4.838, 6.586], [9.869, 4.738, 9.932], [9.481, 3.463, 7.684], [6.614, 1.457, 5.788], [8.233, 0.871, 7.766], [0.058, 4.29, 5.398], [7.142, 10.164, 10.048], [2.107, 3.288, 12.757], [4.09, 7.936, 9.391], [1.112, 4.947, 7.766], [1.286, 8.006, 6.118], [10.029, 1.673, 10.786], [3.682, 2.288, 10.498], [4.82, 10.1, 6.153], [6.773, 6.34, 7.551], [8.487, 3.679, 11.817], [10.254, 7.797, 10.036], [9.26, 3.594, 6.067], [5.319, 1.043, 6.643], [2.67, 3.062, 9.487], [4.59, 10.446, 11.02], [3.437, 0.991, 11.432], [9.29, 6.03, 7.749], [9.034, 8.709, 6.04], [0.013, 8.662, 5.39], [8.076, 6.075, 6.667], [2.578, 8.879, 5.73], [1.52, 6.485, 5.641], [8.101, 0.973, 6.143], [6.54, 9.325, 12.453], [3.5, 7.194, 12.12], [9.722, 7.812, 11.582], [8.955, 9.236, 11.745], [3.565, 8.89, 8.159], [4.25, 2.17, 6.247], [0.257, 4.976, 12.283], [7.992, 1.146, 12.371], [6.931, 5.314, 23.903], [7.928, 4.079, 17.327], [4.218, 5.551, 24.003], [4.691, 9.229, 20.433], [10.458, 6.585, 15.997], [1.823, 3.015, 20.128], [1.524, 4.2, 17.208], [4.335, 1.648, 24.043], [8.242, 0.199, 24.045], [5.305, 7.389, 19.622], [3.685, 1.888, 18.244], [0.015, 8.781, 19.779], [6.382, 10.446, 20.503], [7.0, 7.241, 23.217], [1.436, 3.507, 22.434], [5.297, 7.264, 24.436], [0.016, 3.431, 24.022], [0.998, 7.931, 18.277], [3.711, 1.552, 15.835], [9.873, 3.191, 17.167], [4.882, 4.391, 17.358], [8.192, 5.448, 15.715], [8.304, 1.289, 21.697], [2.253, 5.335, 21.203], [9.593, 9.021, 23.838], [3.667, 10.118, 21.896], [2.97, 3.658, 18.569], [9.604, 4.083, 15.461], [0.482, 1.515, 19.684], [8.059, 7.999, 24.61], [8.346, 6.124, 22.072], [9.209, 5.051, 23.597], [5.726, 1.898, 22.61], [10.016, 8.169, 14.788], [2.749, 2.058, 22.961], [4.929, 5.338, 22.188], [1.346, 10.251, 20.418], [2.364, 4.964, 23.44], [3.013, 10.44, 24.202], [8.518, 8.955, 22.128], [6.42, 3.82, 22.455], [8.326, 7.062, 14.417], [9.43, 0.041, 19.478], [10.237, 5.35, 18.493], [10.292, 6.711, 24.083], [4.208, 8.878, 23.672], [7.034, 7.615, 18.558], [7.786, 1.248, 19.739], [4.666, 3.598, 24.517], [5.526, 10.459, 24.163], [8.054, 3.238, 23.501], [2.801, 5.906, 18.7], [4.966, 7.436, 15.015], [6.436, 4.01, 18.715], [6.99, 6.64, 16.92], [9.42, 1.743, 23.38], [6.344, 1.85, 18.293], [0.241, 0.293, 23.99], [7.379, 5.659, 19.468], [4.694, 5.44, 15.715], [6.862, 0.058, 22.537], [9.287, 5.84, 20.268], [7.238, 9.602, 17.906], [2.912, 7.291, 23.898], [1.722, 0.162, 22.469], [4.517, 9.952, 18.605], [1.328, 6.768, 22.691], [5.833, 8.712, 22.27], [0.382, 1.742, 21.872], [10.3, 4.736, 21.867], [0.87, 8.737, 22.806], [9.415, 9.12, 16.467], [1.375, 9.107, 15.265], [6.439, 5.224, 14.678], [1.131, 6.197, 17.46], [3.708, 1.234, 13.014], [3.152, 8.293, 15.177], [6.399, 7.091, 13.623], [4.565, 4.328, 19.815], [9.351, 2.646, 19.224], [6.202, 0.403, 15.869], [2.655, 5.861, 12.423], [1.867, 0.478, 16.29], [8.818, 7.712, 19.431], [3.346, 7.71, 21.215], [8.437, 9.845, 14.294], [8.017, 10.377, 16.328], [2.926, 2.439, 14.271], [2.774, 6.645, 16.099], [6.984, 3.263, 20.57], [3.744, 6.035, 20.384], [3.133, 8.313, 13.268], [0.286, 7.135, 20.89], [8.855, 1.454, 16.683], [3.654, 9.695, 16.283], [1.325, 1.701, 14.881], [0.884, 1.558, 17.721], [4.926, 0.755, 17.309]]}, "structure_after_r2SCAN": {"cell_angstrom": [10.5, 10.5, 30.0], "elements": "O O O Si O O Si Si O O O O O O Si O O Si Si O O O Si O O Si Si Si Si O O O Si Si O O O O O O O O O Si O Si O O O O O O Si Si Si O Si O Si O Si O O Si O Si Si O O O O O O O Hf Hf O O O Hf O O O Hf O Hf Hf O O O O Hf O Hf O O Hf O Hf O Hf O O Hf O Hf O O O O O O Hf O O O O Hf Hf Hf O O O O O Hf O Hf O O O Hf Hf Hf O O Hf O Hf O O O O O O O Ta O Ta Sc O O O O Sc O O O Ta Ta O O Ta O O O O O O Ta", "tags": "01010100010011000111100111110000001010000111001100110011100000001111001121211112211112222111111121111222212212222111221122211112121121122122112111111111111111111111111111", "positions_angstrom": [[1.491, 1.993, 9.012], [2.051, 4.261, 10.383], [9.067, 2.102, 5.507], [5.918, 9.561, 10.876], [9.126, 8.83, 7.664], [5.199, 6.606, 12.101], [10.117, 4.784, 8.388], [3.852, 3.66, 6.676], [1.049, 8.034, 7.731], [5.542, 8.31, 9.988], [8.272, 7.332, 5.664], [5.706, 0.946, 8.234], [7.531, 2.118, 9.952], [0.277, 10.156, 9.19], [5.2, 6.271, 7.29], [8.322, 10.027, 5.469], [3.523, 3.583, 8.236], [0.78, 0.925, 10.03], [1.814, 4.558, 11.968], [3.883, 3.904, 14.716], [8.699, 6.402, 11.664], [2.605, 4.09, 5.763], [10.39, 8.672, 8.667], [1.927, 0.47, 11.109], [0.208, 7.748, 12.79], [8.542, 2.12, 11.227], [7.986, 10.004, 12.708], [9.421, 4.927, 11.453], [1.323, 4.971, 6.138], [8.034, 4.657, 5.86], [4.728, 7.453, 6.284], [4.507, 6.543, 8.738], [7.152, 0.854, 8.985], [3.943, 8.838, 6.58], [3.119, 7.693, 10.641], [4.949, 4.838, 6.586], [9.87, 4.725, 9.933], [9.481, 3.463, 7.684], [6.614, 1.457, 5.788], [8.233, 0.871, 7.766], [0.058, 4.29, 5.398], [7.159, 10.142, 10.012], [2.086, 3.237, 12.822], [4.096, 7.932, 9.381], [1.112, 4.947, 7.766], [1.286, 8.006, 6.118], [10.035, 1.654, 10.784], [3.696, 2.284, 10.492], [4.82, 10.1, 6.153], [6.773, 6.34, 7.551], [8.521, 3.638, 11.842], [10.225, 7.747, 9.998], [9.26, 3.594, 6.067], [5.319, 1.043, 6.643], [2.674, 3.054, 9.49], [4.584, 10.431, 10.93], [3.453, 0.971, 11.399], [9.29, 6.03, 7.749], [9.034, 8.709, 6.04], [0.013, 8.662, 5.39], [8.076, 6.075, 6.667], [2.578, 8.879, 5.73], [1.52, 6.485, 5.641], [8.101, 0.973, 6.143], [6.508, 9.319, 12.392], [3.652, 7.049, 12.062], [9.713, 7.77, 11.542], [8.927, 9.17, 11.703], [3.565, 8.89, 8.159], [4.25, 2.17, 6.247], [0.281, 4.97, 12.286], [8.019, 1.085, 12.379], [7.133, 4.996, 23.797], [8.158, 3.757, 17.241], [4.421, 5.234, 23.897], [4.921, 8.946, 20.331], [10.798, 6.287, 15.876], [2.006, 2.715, 20.042], [1.728, 3.892, 17.104], [4.538, 1.331, 23.936], [8.445, -0.118, 23.939], [5.506, 7.1, 19.515], [3.904, 1.6, 18.271], [0.118, 8.479, 19.684], [6.606, 10.148, 20.386], [7.203, 6.924, 23.111], [1.639, 3.19, 22.328], [5.5, 6.946, 24.33], [0.219, 3.114, 23.916], [1.168, 7.641, 18.203], [3.726, 1.322, 15.806], [10.088, 2.867, 17.043], [5.007, 3.98, 17.26], [8.279, 5.029, 15.584], [8.504, 0.995, 21.61], [2.461, 5.053, 21.099], [9.796, 8.704, 23.732], [3.873, 9.837, 21.77], [3.162, 3.368, 18.484], [9.763, 3.778, 15.328], [0.676, 1.204, 19.596], [8.262, 7.682, 24.504], [8.548, 5.807, 21.966], [9.412, 4.733, 23.491], [5.928, 1.58, 22.504], [10.246, 7.844, 14.772], [2.952, 1.74, 22.855], [5.132, 5.021, 22.082], [1.491, 9.923, 20.324], [2.567, 4.646, 23.334], [3.216, 10.123, 24.096], [8.72, 8.637, 22.022], [6.623, 3.502, 22.349], [8.468, 6.795, 14.525], [9.571, -0.243, 19.361], [10.465, 5.081, 18.389], [10.495, 6.393, 23.977], [4.411, 8.56, 23.566], [7.166, 7.159, 18.398], [7.982, 1.026, 19.677], [4.869, 3.281, 24.411], [5.729, 10.141, 24.057], [8.256, 2.921, 23.395], [3.022, 5.628, 18.613], [5.23, 7.144, 14.835], [6.594, 3.684, 18.577], [6.813, 6.013, 16.845], [9.623, 1.426, 23.274], [6.54, 1.556, 18.233], [0.444, -0.024, 23.884], [7.586, 5.307, 19.359], [4.945, 5.206, 15.706], [7.065, -0.259, 22.431], [9.493, 5.512, 20.163], [7.404, 9.019, 17.561], [3.114, 6.974, 23.792], [1.925, -0.156, 22.363], [4.746, 9.659, 18.5], [1.531, 6.451, 22.585], [6.036, 8.395, 22.163], [0.581, 1.427, 21.773], [10.52, 4.436, 21.77], [1.073, 8.42, 22.7], [9.76, 9.032, 16.268], [1.64, 8.746, 15.159], [6.609, 4.869, 14.455], [1.383, 5.913, 17.399], [3.742, 1.178, 12.981], [3.446, 8.03, 15.097], [6.614, 6.684, 13.433], [4.773, 4.042, 19.726], [9.584, 2.38, 19.135], [6.372, 0.298, 15.832], [2.732, 5.782, 12.45], [1.937, 0.158, 16.148], [8.976, 7.359, 19.252], [3.612, 7.405, 21.183], [8.395, 9.668, 14.228], [8.166, 10.114, 16.187], [2.951, 2.318, 14.274], [3.099, 6.386, 16.063], [7.185, 2.968, 20.463], [3.969, 5.74, 20.313], [3.408, 8.196, 13.202], [0.441, 6.842, 20.799], [9.006, 1.178, 16.634], [3.899, 9.456, 16.179], [1.355, 1.515, 14.889], [1.083, 1.234, 17.642], [5.024, 0.498, 17.207]]}, "run_times": ["melt and quench of 2 cells with the learned potential PET-MAD, 64 runs (170 atoms): 2,195 to 5,505 s each on 4 vCPUs (AMD EPYC, Intel Xeon).", "r²SCAN relaxation, 126 runs (170 atoms): 146 to 971 s each on 16 vCPUs (AMD EPYC, Intel Xeon).", "HSE06 single point, 4 runs (170 atoms): 446 to 531 s each on 16 vCPUs (AMD EPYC)."]}